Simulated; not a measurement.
{"formula": "La2PdSn", "space_group": "Amm2", "property": "orbital make-up of the electronic states", "method": {"name": "r²SCAN, with Löwdin's projections of the states", "program": "our DFT code", "known_error": "In our tests on 61 crystals, our DFT code and VASP agreed within 0.05 eV on a centre and 1 point on a share nine times in ten, but another choice of orbitals often changes a share by 10 to 60% of itself, and typically moves a centre by 0.1 eV, or by 0.3 for an early metal's d and 0.7 for a metal's p."}, "notes": ["Our DFT code projects the states on free atoms' orbitals, made orthogonal by Löwdin's method, and our own script averages over energy, so counts and shares are approximate.", "A shell's centre is the mean energy of the middle 80% of its filled states, over all its element's atoms, and its marks are the means around their 10% and 90% points. Its count includes its share of the bonds, so a formally empty shell has one too.", "Energies are from the Fermi level, and states are counted down to −12 eV, or −17 for La 5d, Sn 5s and Sn 5p. A shell may have gaps between its marks, so its centre is a mean and needn't be a level. Weight in a distant band can pull a mark far out, and the centre too.", "Densities of states are of both spins, and are converged to about 5%, except beside narrow peaks and in dips. Those at the Fermi level are averaged over about 0.1 eV, so beside a steep edge they take in its tail.", "The rest of the states lies in shells that aren't named, such as most elements' outer s, or in no orbital, as between the atoms. Most metals' empty p shells aren't projected on, so their neighbours' counts and shares take in part of that weight.", "The d shell of La is wide enough to take in part of the neighbours' states, so its weight in the filled states and at the Fermi level can be too high.", "The f shell of La is empty in the free atom, so its count is mixed in from other states, and its weight in the filled states and at the Fermi level depends much on the projection.", "These states are calculated without spin–orbit coupling, which would split Sn 5p."], "structure": {"cell": {"a": 4.552, "b": 4.383, "c": 11.774}, "sites": [["La", "2a", 0, 0, 0], ["La", "2b", 0.5, 0, 0.2791], ["Pd", "2a", 0, 0, 0.7263], ["Sn", "2b", 0.5, 0, 0.5673]], "relaxed_in": "r²SCAN", "starting_structure": "a calculated one from the Open Quantum Materials Database"}, "values": {"filled_shells": {"La 5d": {"electrons_per_atom": 2.0, "centre_eV": -1.75, "lower_mark_eV": -4.8, "upper_mark_eV": -0.4}, "La 4f": {"electrons_per_atom": 0.1, "centre_eV": -1.35, "lower_mark_eV": -3.5, "upper_mark_eV": -0.2}, "Pd 4d": {"electrons_per_atom": 9.3, "centre_eV": -3.01, "lower_mark_eV": -3.4, "upper_mark_eV": -2.3}, "Sn 5s": {"electrons_per_atom": 1.3, "centre_eV": -7.21, "lower_mark_eV": -7.6, "upper_mark_eV": -4.8}, "Sn 5p": {"electrons_per_atom": 3.0, "centre_eV": -1.72, "lower_mark_eV": -3.4, "upper_mark_eV": -0.4}}, "states_at_the_fermi_level_per_eV_per_atom": 0.41, "mean_states_per_eV_per_atom_in_ranges_from_the_fermi_level": {"−1.5 to 0 eV": 0.79, "−0.3 to 0 eV": 0.46, "0 to 0.3 eV": 0.5, "0 to 1.5 eV": 0.97}, "shares_at_the_fermi_level_percent": {"La 5d": 42, "Sn 5p": 24, "La 4f": 7, "Pd 4d": 5, "Sn 5s": 1, "the rest": 20}, "states_at_the_fermi_level_per_eV_per_atom_of_its_element": {"La 5d": 0.34, "La 4f": 0.059, "Pd 4d": 0.087, "Sn 5s": 0.016, "Sn 5p": 0.39}}, "ground_state": {"method": "r²SCAN", "program": "our DFT code", "energy_above_hull_meV_per_atom": 77, "magnetic_order": "none"}, "notes_on_the_results": {"notes": ["Within 1.5 eV of the Fermi level the density of states, per eV and atom and averaged over about 0.1 eV, is highest (1.40) at +0.60 eV. Within 1.5 eV of the Fermi level it is lowest (0.40) at +0.05 eV."]}, "run_times": {"this_property": ["Our DFT code, r²SCAN single point with density of states (4 atoms, 648 k-points, 3,840-point k-mesh for the density of states): 34 s on 16 vCPUs (Intel Xeon)."]}}